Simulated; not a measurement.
{"formula": "BaSrMgAs2", "space_group": "Cmc2_1", "property": "band gap", "method": {"name": "HSE06, without phonons or spin–orbit coupling, but for the values that name the coupling", "program": "dft", "known_error": "In our tests on 150 semiconductors to which it gave 1 to 4 eV, HSE06 missed the measured gap by 0.3 eV on average, and was up to about 1 eV too narrow in ionic ones."}, "notes": ["In our tests on 16 gaps under 4 eV, HSE06 with the coupling was 0.2 eV narrower than measured on average, and it can be 1 eV narrower in an ionic crystal.", "Coordinates of k are in the reciprocal axes of the conventional cell."], "structure": {"cell": {"a": 4.53, "b": 17.522, "c": 7.593}, "sites": [["Ba", "4a", 0, 0.2026, 0], ["Sr", "4a", 0, 0.0322, 0.3169], ["Mg", "4a", 0, 0.4079, 0.1643], ["As", "4a", 0, 0.1644, 0.5801], ["As", "4a", 0, 0.4435, 0.522]], "relaxed_in": "r²SCAN+rVV10", "starting_structure": "a calculated one, made by putting other elements into a structure from the Materials Project or the Crystallography Open Database and relaxing it with the learned potential PET-OMat"}, "values": {"band_gap_eV": 1.51, "gap_type": "indirect", "valence_top_at": "Γ", "conduction_bottom_at": "zone-boundary point k = (0, 1, 0)", "least_direct_gap_eV": 1.71, "least_direct_gap_at": "zone-boundary point k = (0, 1, 0)", "band_gap_with_spin_orbit_eV": 1.45}, "ground_state": {"method": "r²SCAN+rVV10", "program": "dft", "energy_above_hull_meV_per_atom": 0, "band_gap_eV": 1.25, "magnetic_order": "none"}, "notes_on_the_results": {"notes": ["The gap with spin–orbit coupling is HSE06's, less the 0.06 eV that the coupling takes from the gap in r²SCAN on this structure."]}, "run_times": {"this_property": ["HSE06 single point with band energies (10 atoms, 48 k-points, bands at 1 k-point): 38 s on 16 vCPUs (AMD EPYC).", "r²SCAN single point, 2 runs (10 atoms): 10 s (36 k-points) and 22 s (160 k-points) on 4 vCPUs (AMD EPYC).", "r²SCAN single point with band energies, 3 runs (10 atoms, 36 k-points): from 11 s (bands at 11 k-points) to 32 s (bands at 62 k-points) on 4 vCPUs (AMD EPYC), summing to 59 s.", "r²SCAN+SOC single point with band energies (10 atoms, 36 k-points, with a search for the band edges over many further k-points): 57 s on 16 vCPUs (AMD EPYC).", "Together these used 31 vCPU-minutes.", "Of these, the runs added for a study of the band edges with spin–orbit coupling (methods run: r²SCAN, r²SCAN+SOC) used 21 vCPU-minutes.", "A calculation may also rest on runs that weren't added for it."]}}